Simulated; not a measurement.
{"formula": "C15H17FN2O5", "space_group": "P2_1", "property": "spin–orbit splittings at the band edges", "method": {"name": "r²SCAN with spin–orbit coupling", "program": "dft", "known_error": "In our tests on 11 semiconductors with no atom heavier than tellurium, r²SCAN's split-off energies were typically 5% under the measured ones (in Carrier and Wei, arXiv:cond-mat/0403409), while its gaps are usually too narrow, and its spin splittings have had only one test against measurement (Sakano et al., arXiv:1205.3005)."}, "notes": ["The bands, and so the gap, were made self-consistent with spin–orbit coupling, with no atom moved.", "The remaining notes are on the crystal's structure and ground state.", "In a crystal of molecules, the gap in r²SCAN+rVV10 was typically 35 to 45% narrower than by G₀W₀ in our tests."], "values": {"r²SCAN_gap_without_the_coupling_eV": 2.37, "r²SCAN_gap_with_the_coupling_eV": 2.37, "valence_top_at": "Γ", "conduction_bottom_at": "Γ", "valence_spin_splitting_meV": 0, "valence_spin_splitting_coefficient_α_eV_Å": "under 0.05", "conduction_spin_splitting_meV": 0, "conduction_spin_splitting_coefficient_α_eV_Å": "under 0.05"}, "structure": {"cell": {"a": 6.111, "b": 8.772, "c": 13.764, "beta": 100.07}, "sites": [["C", "2a", 0.0128, 0, 0.3568], ["C", "2a", 0.0311, 0.5116, 0.1269], ["C", "2a", 0.041, 0.5289, 0.3275], ["C", "2a", 0.0594, 0.5518, 0.4363], ["C", "2a", 0.0865, 0.1315, 0.7361], ["C", "2a", 0.0911, 0.1244, 0.8372], ["C", "2a", 0.1379, 0.5753, 0.7285], ["C", "2a", 0.1553, 0.4056, 0.1874], ["C", "2a", 0.1597, 0.415, 0.2885], ["C", "2a", 0.2753, 0.6298, 0.4912], ["C", "2a", 0.3336, 0.6381, 0.6837], ["C", "2a", 0.3291, 0.544, 0.5891], ["C", "2a", 0.383, 0.8843, 0.1441], ["C", "2a", 0.4611, 0.6225, 0.9223], ["C", "2a", 0.4618, 0.5187, 0.8339], ["H", "2a", 0.0781, 0.1237, 0.5498], ["H", "2a", 0.0525, 0.6612, 0.7654], ["H", "2a", 0.1203, 0.9129, 0.3336], ["H", "2a", 0.1163, 0.0881, 0.399], ["H", "2a", 0.1807, 0.2189, 0.7062], ["H", "2a", 0.1843, 0.2068, 0.8863], ["H", "2a", 0.2481, 0.3179, 0.1571], ["H", "2a", 0.2575, 0.3334, 0.3367], ["H", "2a", 0.2519, 0.752, 0.4973], ["H", "2a", 0.2118, 0.9244, 0.1271], ["H", "2a", 0.3223, 0.7607, 0.669], ["H", "2a", 0.3508, 0.7198, 0.9022], ["H", "2a", 0.4046, 0.5597, 0.9817], ["H", "2a", 0.402, 0.8086, 0.2077], ["H", "2a", 0.3711, 0.1644, 0.0509], ["H", "2a", 0.4857, 0.4836, 0.5922], ["H", "2a", 0.4188, 0.8215, 0.0803], ["O", "2a", 0.0581, 0.4075, 0.4859], ["O", "2a", 0.2443, 0.4647, 0.7965], ["O", "2a", 0.4354, -0.0058, 0.562], ["O", "2a", 0.4702, 0.7131, 0.3715], ["O", "2a", 0.526, 0.6062, 0.7544], ["N", "2a", 0.148, 0.4312, 0.5876], ["N", "2a", 0.4545, 0.6118, 0.4306], ["F", "2a", 0.0299, 0.5045, 0.0287]], "relaxed_in": "r²SCAN+rVV10", "starting_structure": "a measured one from the Crystallography Open Database"}, "ground_state": {"method": "r²SCAN+rVV10", "program": "dft", "energy_above_hull_meV_per_atom": 368, "magnetic_order": "none"}, "notes_on_the_results": {"notes": ["Without the coupling, neither edge is a threefold level that lies clear of the other bands, so no split-off energy is given.", "Spins at the valence edge: the band's two branches lie within 1 meV of each other. Near Γ they have no splitting that is linear in k, or one with a coefficient under 0.05 eV Å.", "Spins at the conduction edge: the band's two branches lie within 1 meV of each other. Near Γ they have no splitting that is linear in k, or one with a coefficient under 0.05 eV Å.", "The remaining notes are on the crystal's structure and ground state.", "Its volume ends 7% smaller than in the measured structure from which it began. The calculation leaves out thermal and zero-point expansion."]}, "run_times": {"this_property": ["r²SCAN single point, 2 runs (80 atoms): 20 s (16 k-points) and 40 s (60 k-points) on 16 vCPUs (Intel Xeon).", "r²SCAN single point with band energies, 2 runs (80 atoms, 16 k-points): 34 s (bands at 13 k-points) and 67 s (bands at 62 k-points) on 16 vCPUs (Intel Xeon).", "r²SCAN+SOC single point with band energies (80 atoms, 16 k-points, with a search for the band edges over many further k-points): 5.0 min on 16 vCPUs (Intel Xeon).", "Together these used 2.0 vCPU-hours."]}}